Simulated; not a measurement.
{"formula": "Tl2PaSbO6", "space_group": "Fm-3m", "property": "refractive index and optical absorption", "method": {"name": "r²SCAN by independent particles, moved to HSE06's gap, without excitons, local fields, phonons or spin–orbit coupling", "program": "dft", "known_error": "In our tests on 54 crystals with direct gaps over 1.2 eV, it missed the refractive index measured below the gap by 3% on average, while Abbe numbers were about a quarter too high, and absorption near the edge was often only half the measured."}, "notes": ["The onsets share the error of HSE06's gap. In our three tests on gaps that end in an empty f level, HSE06 without spin–orbit coupling lay 0 to 1.1 eV above the measured optical gap.", "The remaining notes are on the crystal's structure and ground state.", "Few compounds of Pa have been made, so a missing competing phase is likelier than usual.", "Where empty 5f levels set the gap, that in r²SCAN can be far narrower than a hybrid functional's, and we haven't tested it against measurement."], "caution": "Some of these results are doubtful; see the notes after them.", "structure": {"cell": {"a": 8.401}, "sites": [["Tl", "8c", 0.25, 0.25, 0.25], ["Pa", "4a", 0, 0, 0], ["Sb", "4b", 0.5, 0.5, 0.5], ["O", "24e", 0.2607, 0, 0]], "relaxed_in": "r²SCAN", "starting_structure": "a calculated one from the Alexandria database"}, "values": {"refractive_index_at_long_wavelengths": 2.27, "electronic_permittivity": 5.16, "refractive_index_at_589_nm": 2.35, "abbe_number": 19, "onset_of_direct_absorption_at_1_per_μm_eV": 3.36, "onset_above_band_gap_eV": 0.28, "onset_of_direct_absorption_at_10_per_μm_eV": 3.7, "direct_absorption_at_589_nm_per_μm": 0, "efficiency_of_an_ideal_solar_cell_0.5_μm_thick_by_direct_absorption_percent": 1.9}, "ground_state": {"method": "r²SCAN", "program": "dft", "energy_above_hull_meV_per_atom": 32, "magnetic_order": "none"}, "notes_on_the_results": {"notes": ["Every transition is moved up by 1.15 eV, which makes the least direct gap 3.18 eV, as in HSE06. The band gap in HSE06 is 3.07 eV, and without phonons nothing is absorbed between the two.", "The transition across r²SCAN's least direct gap, at X, is forbidden or nearly so: its Kane energy 2|p|²/m is under 0.01 eV. The first transition at that point whose mean Kane energy is 1 eV or more lies 0.80 eV higher.", "Up to 10 eV, the mean ε₂, smoothed by 0.1 eV, has peaks of 3.1 at 3.9 eV, 9.6 at 8.3 eV and 9.4 at 9.6 eV.", "Sunlight (AM1.5G) offers 1.5 mA/cm² above the band gap of 3.07 eV, of which a film 500 nm thick on a mirror, with no reflection at its front, absorbs 0.8 by direct transitions. With only the radiative loss of a perfect absorber with that gap, a film's efficiency would be 1.9%.", "If p, d or f levels of Tl, Pa and Sb form a band edge, spin–orbit coupling mixes them, which can brighten a weak or forbidden transition, though not one that parity forbids. r²SCAN misplaces the f levels of Pa, so the transitions from or to them are unreliable.", "Spin–orbit coupling, which is left out, narrows the least direct gap by 0.09 eV, and may move the onsets by as much."]}, "run_times": {"this_property": ["HSE06 single point (10 atoms, 4×4×4 k-mesh): 11 s on 16 vCPUs (Intel Xeon).", "r²SCAN single point with independent-particle optics (10 atoms, 5×5×5 k-mesh, 89 bands, k·p interpolation between the k-points): 29 s on 4 vCPUs (Intel Xeon).", "r²SCAN single point with independent-particle optics (10 atoms, 5×5×5 k-mesh, 1 k-point for the optics, 28 empty bands): 11 s on 4 vCPUs (Intel Xeon).", "Together these used 5.6 vCPU-minutes."]}}